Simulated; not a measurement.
{"formula": "Ca2NiIr", "space_group": "R3m", "property": "altermagnetism and spin splitting", "method": {"name": "r²SCAN+rVV10", "program": "dft", "known_error": "Its classing of a given order agreed with a second analysis for all 137 antiferromagnets in our tests, so it is as sure as the calculated order and structure."}, "notes": ["The values leave out spin–orbit coupling."], "caution": "The crystal's structure or ground state is in some doubt; see the notes after the results.", "values": {"is_altermagnet": false, "largest_spin_moment_within_a_sphere_μB": 0.25}, "structure": {"cell": {"a": 4.081, "c": 22.028}, "sites": [["Ca", "3a", 0, 0, 0], ["Ca", "3a", 0, 0, 0.1667], ["Ni", "3a", 0, 0, 0.4165], ["Ir", "3a", 0, 0, 0.7502]], "relaxed_in": "r²SCAN+rVV10", "starting_structure": "a calculated one from the Alexandria database"}, "ground_state": {"method": "r²SCAN+rVV10", "program": "dft", "energy_above_hull_meV_per_atom": 96, "magnetic_order": "antiferromagnetic", "kind_of_order_is_decided_in_this_method": false}, "notes_on_the_results": {"notes": ["In the calculated order, spins are parallel out to 7.07 Å, and opposed in all of the Ir–Ni pairs at 7.35 Å and in all at 7.70 Å. The real crystal's pattern can be another.", "It isn't an altermagnet, since a translation takes one spin's atoms to the other's, which makes the two spins' bands the same at every k-point. None of the orders that were searched is one.", "The remaining notes are on the crystal's structure and ground state.", "The magnetic order is undecided, since the lowest states are too close to rank with confidence. DFT often gives a metal weak moments that the real one lacks, so this one's may not be real."]}}